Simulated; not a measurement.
{"title": "Electromigration barriers: the Pd adatom on PdSi(001)", "crystal": {"formula": "PdSi", "structure": "MnP type", "space group": "Pnma (62)", "r²SCAN conventional cell's edges in Å, and its angles": [5.583, 3.45, 6.13, 90.0, 90.0, 90.0]}, "face": "An ideal cut, bare and relaxed, with no search for a reconstruction or segregation. It has Si outermost. Of this plane's 4 ideal cuts it's the lowest in r²SCAN, at the exact composition. Those cuts are all between whole layers. A face with only part of its top layer wasn't among them, and can be lower.", "method": "Plane-wave PAW DFT, in a periodic slab of 156 atoms, 9.1 Å thick, with its lowest layers held, about 15 Å of vacuum and a dipole correction, at the perfect crystal's lattice at 0 K, with no spin–orbit coupling or zero-point energy. The learned potential PET-MAD proposed the starting structures, and gives none of the values. Structures and vibrations are r²SCAN's, without spin, with 0.25 eV of Gaussian smearing and k-points about 0.21 Å⁻¹ apart. Energies are single points on an interpolated mesh that is twice as fine, extrapolated from 0.15 eV of smearing to none, each with a search for lower electronic and magnetic states at 0.30 Å⁻¹. PBEsol and RPBE take those structures, scaled to their own volumes of the crystal. The smooth cutoff's middle is 390 eV in r²SCAN and 360 eV in the others. In our usual cell, of 78 sites, the defect came too near its own image, so the whole search was repeated in this wider one. Forms or routes that had seemed lower in a narrower cell were then tried in this one by DFT, where they fitted, which gave nothing lower by over 0.03 eV (in runs that aren't listed here). The runs below include every cell's, and our tests of size began from the usual cells. The chemical potentials come from a bulk cell of 96 sites. The vibrations of form 2, form 3, form 4, the saddle of hop 7, the saddle of hop 9, the saddle of hop 15 and the saddle of hop 16 were run separately, in 157 minutes on an H100, and aren't among its listed runs.", "lab_check": "This method missed its lab check. The main method differed from 11 measured barriers of a metal's own adatom, on faces of Al, Cu, Ir, Rh and W, by 22% on average (9 too high), and gave no value for 1 more. Our limit for passing is 20%. Vacancies, formation energies and compounds' faces are unchecked.", "our_tests": "In r²SCAN, on pure metals, larger slabs moved 47 defects' easiest barriers on average by 5% of their mean size (0.29 eV at most, and 8 by over 10%), their formation energies by 10% (0.22 eV, and 22), and 39 activation energies by 4% (0.28 eV, and 7). Denser k-points moved barriers and activation energies by under 1% on average, and δD's prefactor by up to twofold. Compounds' faces weren't tested so. A search can miss a lower form or route. ", "about": "As this defect travels it carries 1 Pd atom with it. A migration barrier is the highest saddle of the lowest route found on which the defect advances without end, over the lowest form that has the same atoms, which needn't lie on that route. How much it carries depends on its number too, so the activation energy adds its formation energy, with atoms taken from or given to the bulk. That is an effective energy at 300 °C, with the chemical potentials that the bulk's single defects set at the exact composition. δD is its number per area in equilibrium, with its vibrations' entropy, times its diffusion coefficient and an atom's volume, on a terrace with no steps or thermal expansion. Neither δD nor the activation energy is given where it forms for under 0.15 eV in this slab, since a face with so cheap a defect wouldn't stay as it was cut. Rates are from classical harmonic transition-state theory, with the forms in equilibrium with each other, and are poor for barriers under about 0.15 eV. All methods use r²SCAN's vibrations of all the free atoms, in which any mode under 0.6 THz counts as that, but for a saddle's unstable one. Diffusion is that of a walk on the listed hops. A hop with no prefactor of its own takes that of r²SCAN's limiting one, and a form with no vibrations of its own takes the entropy of r²SCAN's lowest. The walk's count of parallel paths can be threefold off. The temperatures stand for a working chip, an accelerated test and the hottest step in making its wiring, at zero pressure. The current's force isn't calculated here. Lengths are in Å, volumes in Å³, charges in e and moments in μB. Bader charges are rough, and are left out where the program found their basins unstable. In r²SCAN the Pd adatom on (001) rests at 0 K as 2 × Si vacancy, 2 × Si adatom and Pd adatom, which is 0.60 eV lower, and its barrier counts from there.", "search": {"about": "The potential tried the extra atom's hops, alone and in exchange with a neighbour. The defect could have at most two further misplaced atoms or empty sites, within about 5 Å, and no deeper than 1.6 Å. That width left out its displaced neighbours. A second search, from another seed, went on from the first. It sought no saddle over 7 eV. r²SCAN screened the likely hops by single points, and refined the lowest routes by climbing-image elastic bands.", "on the potential": {"forms": 47, "elastic bands": 2103}, "in r²SCAN": {"single points": 68, "relaxations": 29, "elastic bands": 38}}, "supercell": [[10.3501, -11.1664, 0.0], [10.3501, 11.1664, 0.0], [0.0, 0.0, 24.0]], "top layers of the clean face, in r²SCAN": {"Si": {"mean Bader charge": 0.24}, "Pd": {"mean Bader charge": -0.54}}, "forms, with energies over each method's lowest": [{"form": 1, "energy, eV": {"r²SCAN": 0.0, "PBEsol": 0.0, "RPBE": 0.0}, "in r²SCAN": {"parts": [{"part": "Si vacancy", "site's depth under the top": 0.0, "neighbours": {"Pd": "1 at 2.36, 1 at 2.66", "Si": "1 at 2.57, 1 at 2.88"}, "neighbours in the perfect cell": {"Pd": "1 at 2.46, 1 at 2.55", "Si": "2 at 2.48"}, "neighbours' mean Bader charges": {"Pd": -0.67, "Si": 0.36}}, {"part": "Si vacancy", "site's depth under the top": 0.0, "neighbours": {"Pd": "1 at 2.26, 1 at 2.75", "Si": "1 at 2.45, 1 at 2.51, 1 at 4.08"}, "neighbours in the perfect cell": {"Pd": "1 at 2.46, 1 at 2.55", "Si": "2 at 2.48"}, "neighbours' mean Bader charges": {"Pd": -0.63, "Si": 0.21}}, {"part": "Si adatom", "height over the top": 0.55, "straight beneath": "no atom", "neighbours": {"Si": "1 at 2.29, 2 at 2.40", "Pd": "1 at 2.73, 1 at 2.86"}, "Bader charge": 0.12}, {"part": "Si adatom", "height over the top": 0.58, "straight beneath": "Pd, 5.9 down", "neighbours": {"Si": "1 at 2.32, 1 at 2.45, 1 at 2.51", "Pd": "1 at 2.74, 1 at 2.81"}, "Bader charge": 0.03}, {"part": "Pd adatom", "height over the top": -0.29, "straight beneath": "no atom", "neighbours": {"Si": "1 at 2.32, 1 at 2.38, 1 at 2.45, 1 at 2.66", "Pd": "1 at 2.81, 1 at 2.84, 1 at 2.89, 1 at 2.96"}, "Bader charge": -0.59}], "the parts' distances from each other": [6.9, 3.8, 6.4, 6.24, 9.51, 4.08, 7.2, 8.81, 6.47, 6.94], "other atoms far off any site, with that distance": [["Si", 1.0], ["Si", 0.86], ["Si", 0.84], ["Si", 0.77], ["Si", 0.64]], "structure": {"elements, in order": "Si36Pd36Si48Pd37", "positions": [[11.2126, -6.5655, 6.5], [11.2126, -9.3571, 8.6793], [12.9377, -7.3925, 9.5653], [4.3126, 4.6009, 6.5], [4.3126, 1.8093, 8.6793], [6.0376, 3.7739, 9.5653], [7.7626, -0.9823, 6.5], [7.7626, -3.7739, 8.6793], [9.4876, -1.8093, 9.5653], [7.7626, 4.6009, 6.5], [7.7626, 1.8093, 8.6793], [9.4876, 3.7739, 9.5653], [18.1127, -0.9823, 6.5], [7.7626, 7.3925, 8.6793], [9.4876, 9.3571, 9.5653], [11.2126, -0.9823, 6.5], [11.2126, -3.7739, 8.6793], [12.9377, -1.8093, 9.5653], [11.2126, 4.6009, 6.5], [11.2126, 1.8093, 8.6793], [12.9377, 3.7739, 9.5653], [11.2126, 10.1841, 6.5], [11.2126, 7.3925, 8.6793], [2.5875, -1.8093, 9.5653], [14.6627, -0.9823, 6.5], [14.6627, -3.7739, 8.6793], [16.3877, -1.8093, 9.5653], [14.6627, 4.6009, 6.5], [14.6627, 1.8093, 8.6793], [16.3877, 3.7739, 9.5653], [4.3126, -0.9823, 6.5], [4.3126, -3.7739, 8.6793], [6.0376, -1.8093, 9.5653], [7.7626, -6.5655, 6.5], [18.1127, 1.8093, 8.6793], [9.4876, -7.3925, 9.5653], [12.9377, -8.3583, 7.2284], [2.5875, 0.0165, 7.9509], [0.8625, -0.0165, 10.2937], [6.0376, 2.8081, 7.2284], [6.0376, 0.0165, 7.9509], [4.3126, -0.0165, 10.2937], [9.4876, -2.7751, 7.2284], [9.4876, -5.5667, 7.9509], [7.7626, -5.5997, 10.2937], [9.4876, 2.8081, 7.2284], [9.4876, 0.0165, 7.9509], [7.7626, -0.0165, 10.2937], [9.4876, 8.3913, 7.2284], [9.4876, 5.5997, 7.9509], [7.7626, 5.5667, 10.2937], [12.9377, -2.7751, 7.2284], [12.9377, -5.5667, 7.9509], [11.2126, -5.5997, 10.2937], [12.9377, 2.8081, 7.2284], [12.9377, 0.0165, 7.9509], [11.2126, -0.0165, 10.2937], [2.5875, -2.7751, 7.2284], [12.9377, 5.5997, 7.9509], [11.2126, 5.5667, 10.2937], [16.3877, -2.7751, 7.2284], [6.0376, 5.5997, 7.9509], [14.6627, -5.5997, 10.2937], [16.3877, 2.8081, 7.2284], [16.3877, 0.0165, 7.9509], [14.6627, -0.0165, 10.2937], [6.0376, -2.7751, 7.2284], [6.0376, -5.5667, 7.9509], [14.6627, 5.5667, 10.2937], [9.4876, -8.3583, 7.2284], [19.8377, 0.0165, 7.9509], [18.1127, -0.0165, 10.2937], [2.5617, 0.8954, 11.7785], [11.1212, -6.5692, 12.7321], [11.1915, -9.5073, 14.841], [6.039, 1.0241, 11.7402], [4.1642, 4.5599, 12.6085], [4.2464, 1.5448, 14.8201], [5.3525, 3.3518, 15.9179], [9.51, -4.6352, 11.7555], [7.7567, -1.2921, 12.8868], [7.7663, -3.5659, 14.6595], [9.3762, -2.1158, 15.6054], [9.4582, 0.9425, 11.7604], [7.7245, 4.5669, 12.8507], [7.8565, 1.8905, 14.6999], [9.4883, 3.409, 15.5656], [9.4678, 6.5217, 11.774], [18.1044, -0.9825, 12.7225], [6.1187, 7.3961, 16.141], [7.8281, 6.8871, 14.6993], [12.9142, -4.6026, 11.7284], [11.1635, -0.8949, 12.6239], [11.3955, -3.5499, 15.1431], [13.1, -1.812, 15.5966], [12.9472, 0.9898, 11.7512], [11.2822, 4.5771, 12.5884], [11.4196, 2.0131, 15.0632], [13.3641, 3.3621, 15.5595], [12.9647, 6.4942, 11.7536], [11.2021, 9.881, 12.7959], [11.2739, 7.4456, 14.6974], [2.4281, -2.1034, 15.6091], [16.379, -4.6189, 11.8245], [14.6197, -0.9578, 12.7367], [14.4662, -3.7399, 14.8009], [15.5215, -1.6172, 15.6758], [16.404, 0.962, 11.8072], [14.7448, 4.5369, 12.7262], [15.3321, 2.0379, 15.3633], [16.6267, 3.9164, 15.8556], [6.0101, -4.5792, 11.7684], [4.3488, -0.9247, 12.6919], [4.3494, -5.7737, 16.1714], [4.1885, -3.7223, 15.1026], [9.491, -10.2187, 11.7305], [7.7819, -6.5565, 12.5787], [18.2562, 1.5765, 14.8646], [8.6632, -7.4489, 15.6879], [13.4411, -7.2824, 15.5719], [11.2036, -8.3897, 10.9859], [12.8925, -8.4513, 13.3006], [2.4648, -0.0708, 14.1755], [4.3039, 2.7634, 10.9901], [5.9762, 2.849, 13.3772], [6.1631, 0.1174, 13.9669], [7.7449, -2.8085, 11.007], [9.7345, -2.7734, 13.2209], [9.2346, -5.4797, 14.1205], [7.734, 2.7873, 11.0028], [9.6029, 2.8431, 13.1672], [9.3804, -0.022, 14.1238], [7.7054, 8.3447, 11.0099], [9.3386, 8.2964, 13.3639], [9.698, 5.5131, 14.1831], [11.23, -2.8107, 10.914], [12.8157, -2.6781, 13.2055], [12.8914, -5.4099, 14.1199], [11.2225, 2.7634, 10.9221], [12.9233, 2.8775, 13.2009], [12.7557, 0.1093, 14.0986], [11.2114, 8.3287, 10.9871], [2.7978, -2.7991, 13.1918], [12.9139, 5.5607, 14.1005], [14.6938, -2.7873, 11.0366], [16.4822, -2.7667, 13.4594], [5.6984, 5.5831, 14.1504], [14.711, 2.7723, 10.9913], [16.5934, 2.8283, 13.3216], [16.3261, 0.1312, 14.2105], [4.3563, -2.813, 10.9421], [5.8131, -2.7973, 13.4544], [6.1749, -5.5207, 14.056], [18.1119, 2.7684, 10.9416], [9.4077, -8.3619, 13.2284], [19.9431, 0.0295, 13.9983], [11.0767, -7.2387, 15.3058]]}}}, {"form": 2, "energy, eV": {"r²SCAN": 0.12, "PBEsol": 0.26, "RPBE": 0.17}, "in r²SCAN": {"parts": [{"part": "Si vacancy", "site's depth under the top": 0.0}, {"part": "Si adatom", "height over the top": -0.03, "straight beneath": "no atom", "neighbours": {"Si": "1 at 2.41, 1 at 2.47, 1 at 2.72, 1 at 2.85", "Pd": "1 at 2.47, 1 at 2.51"}}, {"part": "Pd adatom", "height over the top": 0.55, "straight beneath": "Pd, 5.8 down", "neighbours": {"Si": "1 at 2.32, 2 at 2.35", "Pd": "1 at 2.80, 1 at 2.85"}}], "the parts' distances from each other": [2.42, 6.28, 7.0], "other atoms far off any site, with that distance": [["Si", 1.66], ["Si", 1.57], ["Si", 1.25], ["Si", 0.8], ["Si", 0.79], ["Si", 0.76]], "its vibrations' entropy over form 1's, in k": -1.0, "its share of these defects at 300 °C": 0.03}}, {"form": 3, "energy, eV": {"r²SCAN": 0.13, "PBEsol": 0.32, "RPBE": 0.23}, "in r²SCAN": {"parts": [{"part": "Si vacancy", "site's depth under the top": 0.0}, {"part": "Si adatom", "height over the top": -0.06, "straight beneath": "Pd, 5.2 down", "neighbours": {"Si": "1 at 2.37, 1 at 2.44, 1 at 2.88", "Pd": "1 at 2.41, 1 at 2.52"}}, {"part": "Pd adatom", "height over the top": -0.25, "straight beneath": "no atom", "neighbours": {"Si": "1 at 2.36, 1 at 2.44, 2 at 2.52, 1 at 2.61", "Pd": "1 at 2.81, 1 at 2.90, 1 at 2.97"}}], "the parts' distances from each other": [2.62, 8.88, 7.43], "other atoms far off any site, with that distance": [["Si"], ["Si", 1.44], ["Si", 1.33], ["Si", 1.32], ["Si", 0.92], ["Si", 0.9], ["Si", 0.63]], "its vibrations' entropy over form 1's, in k": -0.1, "its share of these defects at 300 °C": 0.05}}, {"form": 4, "energy, eV": {"r²SCAN": 0.16, "PBEsol": 0.39, "RPBE": 0.25}, "in r²SCAN": {"parts": [{"part": "Si vacancy", "site's depth under the top": 0.0}, {"part": "Si adatom", "height over the top": -0.04, "straight beneath": "Pd, 5.3 down", "neighbours": {"Si": "1 at 2.36, 1 at 2.37, 1 at 2.55, 1 at 2.86", "Pd": "1 at 2.45, 1 at 2.49"}}, {"part": "Pd adatom", "height over the top": -0.11, "straight beneath": "no atom", "neighbours": {"Si": "1 at 2.28, 1 at 2.41, 1 at 2.43, 1 at 2.91", "Pd": "2 at 2.86, 1 at 2.92"}}], "the parts' distances from each other": [2.51, 5.35, 3.8], "other atoms far off any site, with that distance": [["Si", 1.83], ["Si", 0.96], ["Si", 0.9], ["Si", 0.84], ["Si", 0.67], ["Si", 0.65], ["Si", 0.61]], "its vibrations' entropy over form 1's, in k": 0.6, "its share of these defects at 300 °C": 0.05}}, {"form": 5, "energy, eV": {"r²SCAN": 0.19, "PBEsol": 0.36, "RPBE": 0.26}, "in r²SCAN": {"parts": [{"part": "Si vacancy", "site's depth under the top": 0.0}, {"part": "Si vacancy", "site's depth under the top": 0.0}, {"part": "Si adatom", "height over the top": 0.75, "straight beneath": "no atom", "neighbours": {"Si": "1 at 2.33, 1 at 2.45, 1 at 2.50", "Pd": "1 at 2.52, 1 at 2.81"}}, {"part": "Si adatom", "height over the top": 0.01, "straight beneath": "Pd, 5.3 down", "neighbours": {"Si": "1 at 2.35, 1 at 2.39", "Pd": "1 at 2.39, 1 at 2.62"}}, {"part": "Pd adatom", "height over the top": 0.61, "straight beneath": "Pd, 5.9 down", "neighbours": {"Si": "1 at 2.33, 1 at 2.48, 1 at 2.52, 1 at 2.56", "Pd": "1 at 2.76, 1 at 2.81"}}], "the parts' distances from each other": [5.58, 7.86, 2.69, 5.51, 4.02, 7.93, 6.44, 5.63, 2.52, 3.69], "other atoms far off any site, with that distance": [["Si", 1.0], ["Si", 1.0], ["Si", 0.77], ["Si", 0.68], ["Si", 0.63]]}}, {"form": 6, "energy, eV": {"r²SCAN": 0.2, "PBEsol": 0.33, "RPBE": 0.25}, "in r²SCAN": {"parts": [{"part": "Si vacancy", "site's depth under the top": 0.0}, {"part": "Si vacancy", "site's depth under the top": 0.0}, {"part": "Si adatom", "height over the top": 1.04, "straight beneath": "no atom", "neighbours": {"Si": "1 at 2.40, 2 at 2.49", "Pd": "1 at 2.42"}}, {"part": "Si adatom", "height over the top": 0.02, "straight beneath": "Pd, 5.3 down", "neighbours": {"Si": "1 at 2.37, 1 at 2.46, 1 at 2.94", "Pd": "1 at 2.43, 1 at 2.53"}}, {"part": "Pd adatom", "height over the top": 0.67, "straight beneath": "Pd, 6.0 down", "neighbours": {"Si": "1 at 2.36, 2 at 2.39, 1 at 2.42", "Pd": "1 at 2.81, 1 at 2.95"}}], "the parts' distances from each other": [5.58, 3.98, 7.8, 4.26, 7.99, 2.64, 8.62, 5.65, 2.42, 6.74], "other atoms far off any site, with that distance": [["Si", 1.06], ["Si", 0.75], ["Si", 0.69]]}}, {"form": 7, "energy, eV": {"r²SCAN": 0.31, "PBEsol": 0.46, "RPBE": 0.49}, "in r²SCAN": {"parts": [{"part": "Si vacancy", "site's depth under the top": 0.0}, {"part": "Si adatom", "height over the top": 0.05, "straight beneath": "Pd, 5.3 down", "neighbours": {"Si": "1 at 2.35, 1 at 2.37", "Pd": "1 at 2.40, 1 at 2.60"}}, {"part": "Pd adatom", "height over the top": -0.24, "straight beneath": "no atom", "neighbours": {"Si": "1 at 2.31, 2 at 2.39, 1 at 2.76", "Pd": "1 at 2.83, 2 at 2.86"}}], "the parts' distances from each other": [2.57, 5.31, 4.13], "other atoms far off any site, with that distance": [["Si", 1.02], ["Si", 0.89], ["Si", 0.79], ["Si", 0.76], ["Si", 0.66]]}}, {"form": 8, "energy, eV": {"r²SCAN": 0.33, "PBEsol": 0.47, "RPBE": 0.48}, "in r²SCAN": {"parts": [{"part": "Si vacancy", "site's depth under the top": 0.0}, {"part": "Si adatom", "height over the top": -0.06, "straight beneath": "Pd, 5.2 down", "neighbours": {"Si": "1 at 2.36, 1 at 2.38, 1 at 2.86", "Pd": "1 at 2.39, 1 at 2.56"}}, {"part": "Pd adatom", "height over the top": -0.22, "straight beneath": "no atom", "neighbours": {"Si": "1 at 2.39, 1 at 2.41, 1 at 2.46, 1 at 2.48, 1 at 2.76", "Pd": "1 at 2.83, 1 at 2.90, 1 at 2.91"}}], "dumbbell": "Pd and Si share Si's site, 2.48 Å apart.", "the parts' distances from each other": [2.56, 5.51, 4.21], "other atoms far off any site, with that distance": [["Si", 1.33], ["Si", 1.3], ["Si", 1.02], ["Si", 0.91], ["Si", 0.71]]}}, {"form": 9, "energy, eV": {"r²SCAN": 0.41, "PBEsol": 0.65, "RPBE": 0.56}, "in r²SCAN": {"parts": [{"part": "Si vacancy", "site's depth under the top": 0.0}, {"part": "Si adatom", "height over the top": 0.03, "straight beneath": "Pd, 5.3 down", "neighbours": {"Si": "1 at 2.35, 1 at 2.36, 1 at 2.95", "Pd": "1 at 2.40, 1 at 2.61"}}, {"part": "Pd adatom", "height over the top": -0.36, "straight beneath": "no atom", "neighbours": {"Si": "1 at 2.31, 1 at 2.39, 1 at 2.54, 1 at 2.62", "Pd": "1 at 2.79, 1 at 2.88, 1 at 2.91, 1 at 2.98"}}], "the parts' distances from each other": [2.56, 5.29, 4.22], "other atoms far off any site, with that distance": [["Si", 1.42], ["Si", 1.32], ["Si", 0.99], ["Si", 0.93], ["Si", 0.76], ["Si", 0.73], ["Si", 0.67]]}}, {"form": 10, "energy, eV": {"r²SCAN": 0.45, "PBEsol": 0.59, "RPBE": 0.54}, "in r²SCAN": {"parts": [{"part": "Si vacancy", "site's depth under the top": 0.0}, {"part": "Si adatom", "height over the top": 0.81, "straight beneath": "Si, 4.6 down", "neighbours": {"Si": "3 at 2.39", "Pd": "1 at 2.60"}}, {"part": "Pd adatom", "height over the top": -0.34, "straight beneath": "no atom", "neighbours": {"Si": "1 at 2.39, 1 at 2.40, 1 at 2.48, 1 at 2.59", "Pd": "2 at 2.82, 2 at 2.91"}}], "the parts' distances from each other": [2.72, 8.52, 8.36], "other atoms far off any site, with that distance": [["Si", 1.69], ["Si", 1.0], ["Si", 0.92], ["Si", 0.89], ["Si", 0.89], ["Si", 0.81], ["Si", 0.67]]}}, {"form": 11, "energy, eV": {"r²SCAN": 0.6, "PBEsol": 0.65, "RPBE": 0.61}, "in r²SCAN": {"parts": [{"part": "Pd adatom", "height over the top": -0.46, "straight beneath": "no atom", "neighbours": {"Si": "1 at 2.42, 1 at 2.50, 1 at 2.52, 1 at 2.56, 1 at 2.66", "Pd": "1 at 2.79, 1 at 2.84, 1 at 2.89"}}], "dumbbell": "Pd and Si share Si's site, 2.52 Å apart.", "other atoms far off any site, with that distance": [["Si", 1.8], ["Si", 1.68], ["Si", 1.5], ["Pd", 1.21], ["Si", 1.11], ["Si", 1.06], ["Si", 0.8], ["Si", 0.79], ["Si", 0.76], ["Si", 0.75], ["Si", 0.64]]}}, {"form": 12, "energy, eV": {"r²SCAN": 0.65, "PBEsol": 0.88, "RPBE": 0.74}, "in r²SCAN": {"parts": [{"part": "Si vacancy", "site's depth under the top": 0.0}, {"part": "Si adatom", "height over the top": 0.03, "straight beneath": "Pd, 5.3 down", "neighbours": {"Si": "1 at 2.34, 1 at 2.37", "Pd": "1 at 2.40, 1 at 2.61"}}, {"part": "Pd adatom", "height over the top": -0.3, "straight beneath": "no atom", "neighbours": {"Si": "1 at 2.33, 1 at 2.39, 1 at 2.67, 1 at 2.71, 1 at 2.79", "Pd": "1 at 2.79, 1 at 2.84, 1 at 2.89, 1 at 2.97"}}], "dumbbell": "Pd and Si share Si's site, 2.71 Å apart.", "the parts' distances from each other": [2.6, 5.33, 4.18], "other atoms far off any site, with that distance": [["Si", 1.75], ["Si", 1.19], ["Si", 1.01], ["Si", 0.87], ["Si", 0.63], ["Si", 0.62]]}}, {"form": 13, "energy, eV": {"r²SCAN": 0.8, "PBEsol": 0.95, "RPBE": 0.88}, "in r²SCAN": {"parts": [{"part": "Pd adatom", "height over the top": -0.19, "straight beneath": "no atom", "neighbours": {"Si": "1 at 2.31, 1 at 2.40, 1 at 2.42, 1 at 2.75", "Pd": "1 at 2.83, 1 at 2.88, 1 at 2.90"}}], "other atoms far off any site, with that distance": [["Si", 1.72], ["Si", 0.91], ["Si", 0.9], ["Si", 0.82], ["Si", 0.81], ["Si", 0.73]]}}, {"form": 14, "energy, eV": {"r²SCAN": 0.91, "PBEsol": 1.06, "RPBE": 1.0}, "in r²SCAN": {"parts": [{"part": "Pd adatom", "height over the top": -0.33, "straight beneath": "no atom", "neighbours": {"Si": "1 at 2.32, 1 at 2.37, 1 at 2.40, 1 at 2.62", "Pd": "1 at 2.82, 1 at 2.85, 2 at 2.87"}}], "other atoms far off any site, with that distance": [["Si"], ["Si", 1.3], ["Si", 0.94], ["Si", 0.79], ["Si", 0.76], ["Si", 0.68], ["Si", 0.65], ["Si", 0.63], ["Si", 0.63]]}}, {"form": 15, "energy, eV": {"r²SCAN": 0.96, "PBEsol": 1.01, "RPBE": 0.92}, "in r²SCAN": {"parts": [{"part": "Pd adatom", "height over the top": 0.53, "straight beneath": "Pd, 5.8 down", "neighbours": {"Si": "1 at 2.32, 1 at 2.39, 1 at 2.42", "Pd": "1 at 2.71, 1 at 2.89"}}], "other atoms far off any site, with that distance": [["Si", 1.56], ["Si", 1.45], ["Si"], ["Si", 0.82], ["Si", 0.72], ["Si", 0.68], ["Si", 0.63], ["Si", 0.63]]}}, {"form": 16, "energy, eV": {"r²SCAN": 0.98, "PBEsol": 1.23, "RPBE": 1.08}, "in r²SCAN": {"parts": [{"part": "Pd adatom", "height over the top": -0.25, "straight beneath": "no atom", "neighbours": {"Si": "1 at 2.32, 2 at 2.39, 1 at 2.74", "Pd": "2 at 2.84, 1 at 2.87, 1 at 2.89"}}], "other atoms far off any site, with that distance": [["Si"], ["Si", 1.32], ["Si", 0.98], ["Si", 0.84], ["Si", 0.71], ["Si", 0.7], ["Si", 0.64], ["Si", 0.64]]}}, {"form": 17, "energy, eV": {"r²SCAN": 1.02, "PBEsol": 1.2, "RPBE": 1.04}, "in r²SCAN": {"parts": [{"part": "Pd adatom", "height over the top": -0.43, "straight beneath": "no atom", "neighbours": {"Si": "1 at 2.43, 1 at 2.55, 1 at 2.57, 2 at 2.60", "Pd": "1 at 2.78, 1 at 2.79, 1 at 2.83"}}], "dumbbell": "Pd and Si share Si's site, 2.57 Å apart.", "other atoms far off any site, with that distance": [["Si", 1.56], ["Si", 1.11], ["Si", 1.11], ["Pd"], ["Si", 1.01], ["Si", 0.88], ["Si", 0.79], ["Si", 0.77], ["Si", 0.7], ["Si", 0.66]]}}, {"form": 18, "energy, eV": {"r²SCAN": 1.04, "PBEsol": 1.33, "RPBE": 1.04}, "in r²SCAN": {"parts": [{"part": "Pd adatom", "height over the top": 0.58, "straight beneath": "Pd, 5.9 down", "neighbours": {"Si": "1 at 2.30, 1 at 2.39, 1 at 2.41", "Pd": "1 at 2.79, 1 at 2.83"}}], "other atoms far off any site, with that distance": [["Si", 1.68], ["Si"], ["Si", 1.09], ["Si", 1.09], ["Si", 0.65], ["Si", 0.63]]}}, {"form": 19, "energy, eV": {"r²SCAN": 1.11, "PBEsol": 1.3}, "in r²SCAN": {"parts": [{"part": "Pd adatom", "height over the top": -0.26, "straight beneath": "no atom", "neighbours": {"Si": "1 at 2.32, 2 at 2.40, 1 at 2.73", "Pd": "4 at 2.86"}}], "other atoms far off any site, with that distance": [["Si"], ["Si"], ["Si", 0.77], ["Si", 0.77], ["Si", 0.68], ["Si", 0.68], ["Si", 0.61], ["Si", 0.61]]}}, {"form": 20, "energy, eV": {"r²SCAN": 1.11, "PBEsol": 1.44, "RPBE": 1.16}, "in r²SCAN": {"parts": [{"part": "Pd adatom", "height over the top": -0.5, "straight beneath": "no atom", "neighbours": {"Si": "1 at 2.41, 1 at 2.48, 2 at 2.54, 1 at 2.63", "Pd": "1 at 2.77, 1 at 2.84, 1 at 2.86, 1 at 2.92"}}], "other atoms far off any site, with that distance": [["Pd", 1.62], ["Si"], ["Si", 1.24], ["Si", 1.08], ["Si", 1.04], ["Si", 0.96], ["Si", 0.76], ["Si", 0.71]]}}, {"form": 21, "energy, eV": {"r²SCAN": 1.12, "RPBE": 1.2}, "in r²SCAN": {"parts": [{"part": "Pd adatom", "height over the top": 0.59, "straight beneath": "Pd, 5.9 down", "neighbours": {"Si": "1 at 2.34, 1 at 2.35, 1 at 2.38", "Pd": "1 at 2.79, 1 at 2.83"}}], "other atoms far off any site, with that distance": [["Si", 1.06], ["Si", 0.99], ["Si", 0.8], ["Si", 0.77], ["Si", 0.61]]}}, {"form": 22, "energy, eV": {"r²SCAN": 1.35, "RPBE": 1.4}, "in r²SCAN": {"parts": [{"part": "Pd adatom", "height over the top": -0.26, "straight beneath": "no atom", "neighbours": {"Si": "1 at 2.33, 2 at 2.39, 1 at 2.70", "Pd": "1 at 2.85, 1 at 2.87, 2 at 2.88"}}], "other atoms far off any site, with that distance": [["Si", 0.92], ["Si", 0.85], ["Si", 0.85], ["Si", 0.82], ["Si", 0.71], ["Si", 0.68], ["Si", 0.67], ["Si", 0.66]]}}, {"form": 23, "energy, eV": {"r²SCAN": 1.47, "PBEsol": 1.56, "RPBE": 1.46}, "in r²SCAN": {"parts": [{"part": "Pd adatom", "height over the top": -0.38, "straight beneath": "no atom", "neighbours": {"Si": "1 at 2.34, 1 at 2.39, 1 at 2.50, 1 at 2.58", "Pd": "2 at 2.83, 1 at 2.88, 1 at 2.94"}}], "dumbbell": "Pd and Si share Si's site, 2.50 Å apart.", "other atoms far off any site, with that distance": [["Si", 1.34], ["Si", 1.21], ["Si", 0.88], ["Si", 0.76], ["Si", 0.73], ["Si", 0.67], ["Si", 0.67], ["Si", 0.62]]}}], "hops, with energies likewise": [{"hop": 1, "from form": 7, "to form": 8, "moves": ["Si goes 1.35 Å, from Si's site to off the sites", "Si goes 1.1 Å, from Si's site to off the sites"], "saddle, eV": {"r²SCAN": 0.45, "PBEsol": 0.4, "RPBE": 0.55}}, {"hop": 2, "from form": 7, "to form": 4, "moves": ["Si goes 2.41 Å, from Si's site to off the sites", "Si goes 1.46 Å", "Si goes 0.95 Å"], "saddle, eV": {"r²SCAN": 0.73, "PBEsol": 0.91, "RPBE": 0.81}}, {"hop": 3, "from form": 3, "to form": 6, "moves": ["Si goes 2.29 Å, from off the sites to Si's site", "Si goes 2.31 Å", "Si goes 1.91 Å, from off the sites to Si's site", "Pd goes 1.88 Å", "Si goes 1.41 Å, from off the sites to Si's site"], "saddle, eV": {"r²SCAN": 0.76, "PBEsol": 0.68, "RPBE": 0.78}}, {"hop": 4, "from form": 3, "to form": 8, "moves": ["Si goes 2.83 Å, from Si's site to off the sites", "Si goes 2.47 Å, from off the sites to Si's site", "Si goes 1.66 Å, from off the sites to Si's site", "Si goes 1.53 Å", "Si goes 1.48 Å, from off the sites to Si's site"], "saddle, eV": {"r²SCAN": 0.78, "PBEsol": 0.41, "RPBE": 0.67}}, {"hop": 5, "from form": 7, "to form": 12, "moves": ["Si goes 1.67 Å, from Si's site to off the sites"], "saddle, eV": {"r²SCAN": 0.83, "PBEsol": 0.99, "RPBE": 0.93}}, {"hop": 6, "from form": 13, "to form": 4, "moves": ["Si goes 1.74 Å, from Si's site to off the sites", "Si goes 1.25 Å"], "saddle, eV": {"r²SCAN": 0.8, "PBEsol": 0.99, "RPBE": 0.88}}, {"hop": 7, "from form": 5, "to form": 6, "moves": ["Pd goes 3.23 Å", "Si goes 1.16 Å, from off the sites to Si's site"], "saddle, eV": {"r²SCAN": 1.09, "RPBE": 0.98}, "r²SCAN Vineyard prefactor from form 1, THz": 7.9}, {"hop": 8, "from form": 19, "to form": 16, "moves": ["Si goes 1.3 Å, from Si's site to off the sites"], "saddle, eV": {"r²SCAN": 1.11, "PBEsol": 1.33}}, {"hop": 9, "from form": 9, "to form": 12, "moves": ["Si goes 2.69 Å"], "saddle, eV": {"r²SCAN": 1.14, "RPBE": 1.13}, "r²SCAN Vineyard prefactor from form 1, THz": 25.0}, {"hop": 10, "from form": 9, "to form": 5, "moves": ["Si goes 2.43 Å, from Si's site to Si's site", "Pd goes 2.07 Å", "Si goes 1.81 Å", "Si goes 1.74 Å, from off the sites to Si's site", "Si goes 1.37 Å"], "saddle, eV": {"PBEsol": 1.35}, "r²SCAN Vineyard prefactor from form 1, THz": 48.0}, {"hop": 11, "from form": 21, "to form": 18, "moves": ["Si goes 1.41 Å, from Si's site to off the sites"], "saddle, eV": {"r²SCAN": 1.29, "PBEsol": 1.62, "RPBE": 1.3}}, {"hop": 12, "from form": 10, "to form": 14, "moves": ["Si goes 2.35 Å, from off the sites to Si's site", "Si goes 1.54 Å", "Si goes 1.04 Å, from Si's site to off the sites"], "saddle, eV": {"r²SCAN": 1.32, "PBEsol": 1.34, "RPBE": 1.34}}, {"hop": 13, "from form": 17, "to form": 11, "moves": ["Si goes 2.32 Å", "Si goes 1.09 Å, from Si's site to off the sites"], "saddle, eV": {"r²SCAN": 1.32, "RPBE": 1.32}}, {"hop": 14, "from form": 21, "to form": 2, "moves": ["Si goes 2.63 Å, from Si's site to off the sites", "Si goes 0.98 Å"], "saddle, eV": {"r²SCAN": 1.33, "PBEsol": 1.6, "RPBE": 1.33}}, {"hop": 15, "from form": 22, "to form": 14, "moves": ["Si goes 1.3 Å, from Si's site to off the sites", "Si goes 0.96 Å"], "saddle, eV": {"PBEsol": 1.4, "RPBE": 1.4}, "r²SCAN Vineyard prefactor from form 1, THz": 560.0}, {"hop": 16, "from form": 15, "to form": 22, "moves": ["Pd goes 1.94 Å", "Si goes 1.24 Å", "Si goes 1.62 Å, from off the sites to Si's site", "Si goes 1.4 Å, from off the sites to Si's site", "Si swings aside and back"], "saddle, eV": {"r²SCAN": 1.42, "PBEsol": 1.47, "RPBE": 1.44}, "r²SCAN Vineyard prefactor from form 1, THz": 250.0}, {"hop": 17, "from form": 23, "to form": 11, "moves": ["Pd goes 1.68 Å, from Pd's site to off the sites", "Si goes 1.34 Å, from off the sites to Si's site", "Si goes 1.25 Å, from Si's site to off the sites"], "saddle, eV": {"r²SCAN": 1.47, "PBEsol": 1.56, "RPBE": 1.47}}, {"hop": 18, "from form": 23, "to form": 19, "moves": ["Si goes 1.52 Å, from off the sites to Si's site", "Si goes 1.02 Å", "Si goes 1.02 Å", "Si goes 1.02 Å"], "saddle, eV": {"r²SCAN": 1.5, "PBEsol": 1.56, "RPBE": 1.49}}, {"hop": 19, "from form": 17, "to form": 2, "moves": ["Si goes 2.05 Å, from off the sites to Si's site", "Si goes 2.07 Å, from Si's site to off the sites", "Si goes 1.84 Å", "Pd goes 1.74 Å", "Si goes 1.73 Å, from Si's site to off the sites"], "saddle, eV": {"r²SCAN": 1.59, "PBEsol": 1.85, "RPBE": 1.55}}, {"hop": 20, "from form": 20, "to form": 16, "moves": ["Si goes 1.67 Å, from off the sites to Si's site", "Si goes 1.64 Å, from Si's site to off the sites", "Pd goes 1.61 Å, from off the sites to Pd's site", "Si goes 1.52 Å, from off the sites to Si's site", "Si goes 1.32 Å, from Si's site to off the sites"], "saddle, eV": {"PBEsol": 1.87}}, {"hop": 21, "from form": 10, "to form": 15, "moves": ["Pd goes 4.11 Å", "Si goes 0.86 Å", "Si goes 1.4 Å", "Si goes 1.0 Å", "Si goes 1.1 Å, from Si's site to off the sites"], "r²SCAN Vineyard prefactor from form 1, THz": 27.0}, {"hop": 22, "from form": 20, "to form": 18, "moves": ["Pd goes 2.25 Å, from off the sites to Pd's site", "Si goes 1.98 Å", "Si goes 1.61 Å, from off the sites to Si's site", "Si goes 1.39 Å, from off the sites to Si's site", "Pd goes 1.1 Å"], "saddle, eV": {"r²SCAN": 1.94, "PBEsol": 2.27, "RPBE": 1.91}}], "directions": {"along [010]": {"the hops in one period of r²SCAN's route, each in some orientation and sense": [10, 7, 3, 4, 1, 5, 9], "limiting hop": {"r²SCAN": 10, "PBEsol": 7, "RPBE": 10}, "form 1 isn't on this route, whose barrier from its own lowest form is, in eV": {"r²SCAN": 1.13, "PBEsol": 1.06, "RPBE": 1.05}, "each method's limiting saddle over the plain Pd adatom on (001), eV": {"r²SCAN": 0.67, "PBEsol": 0.73, "RPBE": 0.67}, "limiting saddle, in r²SCAN": {"moving atoms": [{"element": "Si", "off the straight line": 0.05, "neighbours": {"Pd": "1 at 2.40, 1 at 2.59", "Si": "1 at 2.43, 1 at 2.45"}, "Bader charge": 0.3}, {"element": "Pd", "off the straight line": 0.07, "neighbours": {"Si": "1 at 2.39, 1 at 2.42, 1 at 2.55", "Pd": "1 at 2.73, 1 at 2.78"}, "Bader charge": -0.36}, {"element": "Si", "off the straight line": 0.73, "neighbours": {"Pd": "1 at 2.39, 1 at 2.44, 1 at 2.66", "Si": "1 at 2.44, 1 at 2.51"}, "Bader charge": 0.42}, {"element": "Si", "off the straight line": 0.28, "neighbours": {"Si": "1 at 2.48, 1 at 2.51", "Pd": "1 at 2.53, 1 at 2.62, 1 at 2.95"}, "Bader charge": 0.21}, {"element": "Si", "off the straight line": 0.04, "neighbours": {"Si": "1 at 2.37, 1 at 2.43, 1 at 2.81", "Pd": "1 at 2.48, 1 at 2.55"}, "Bader charge": 0.21}], "structure": {"elements, in order": "Si36Pd36Si48Pd37", "positions": [[11.2126, -6.5655, 6.5], [11.2126, -9.3571, 8.6793], [12.9377, -7.3925, 9.5653], [4.3126, 4.6009, 6.5], [4.3126, 1.8093, 8.6793], [6.0376, 3.7739, 9.5653], [7.7626, -0.9823, 6.5], [7.7626, -3.7739, 8.6793], [9.4876, -1.8093, 9.5653], [7.7626, 4.6009, 6.5], [7.7626, 1.8093, 8.6793], [9.4876, 3.7739, 9.5653], [18.1127, -0.9823, 6.5], [7.7626, 7.3925, 8.6793], [9.4876, 9.3571, 9.5653], [11.2126, -0.9823, 6.5], [11.2126, -3.7739, 8.6793], [12.9377, -1.8093, 9.5653], [11.2126, 4.6009, 6.5], [11.2126, 1.8093, 8.6793], [12.9377, 3.7739, 9.5653], [11.2126, 10.1841, 6.5], [11.2126, 7.3925, 8.6793], [2.5875, -1.8093, 9.5653], [14.6627, -0.9823, 6.5], [14.6627, -3.7739, 8.6793], [16.3877, -1.8093, 9.5653], [14.6627, 4.6009, 6.5], [14.6627, 1.8093, 8.6793], [16.3877, 3.7739, 9.5653], [4.3126, -0.9823, 6.5], [4.3126, -3.7739, 8.6793], [6.0376, -1.8093, 9.5653], [7.7626, -6.5655, 6.5], [18.1127, 1.8093, 8.6793], [9.4876, -7.3925, 9.5653], [12.9377, -8.3583, 7.2284], [2.5875, 0.0165, 7.9509], [0.8625, -0.0165, 10.2937], [6.0376, 2.8081, 7.2284], [6.0376, 0.0165, 7.9509], [4.3126, -0.0165, 10.2937], [9.4876, -2.7751, 7.2284], [9.4876, -5.5667, 7.9509], [7.7626, -5.5997, 10.2937], [9.4876, 2.8081, 7.2284], [9.4876, 0.0165, 7.9509], [7.7626, -0.0165, 10.2937], [9.4876, 8.3913, 7.2284], [9.4876, 5.5997, 7.9509], [7.7626, 5.5667, 10.2937], [12.9377, -2.7751, 7.2284], [12.9377, -5.5667, 7.9509], [11.2126, -5.5997, 10.2937], [12.9377, 2.8081, 7.2284], [12.9377, 0.0165, 7.9509], [11.2126, -0.0165, 10.2937], [2.5875, -2.7751, 7.2284], [12.9377, 5.5997, 7.9509], [11.2126, 5.5667, 10.2937], [16.3877, -2.7751, 7.2284], [6.0376, 5.5997, 7.9509], [14.6627, -5.5997, 10.2937], [16.3877, 2.8081, 7.2284], [16.3877, 0.0165, 7.9509], [14.6627, -0.0165, 10.2937], [6.0376, -2.7751, 7.2284], [6.0376, -5.5667, 7.9509], [14.6627, 5.5667, 10.2937], [9.4876, -8.3583, 7.2284], [19.8377, 0.0165, 7.9509], [18.1127, -0.0165, 10.2937], [2.573, 0.9477, 11.7899], [11.2513, -6.6113, 12.6609], [11.8502, -9.2357, 15.4033], [13.405, -7.4676, 15.6848], [6.0536, 0.9923, 11.7471], [4.3189, 4.5554, 12.7056], [4.2376, 1.5622, 14.8685], [5.4644, 3.6753, 15.6464], [9.4796, -4.5936, 11.8011], [7.8941, -0.9513, 12.7787], [7.6443, -3.8114, 14.9039], [7.9859, 0.0384, 15.5695], [9.5005, 0.9324, 11.7805], [7.7359, 4.6034, 12.6781], [7.3761, 2.3052, 15.5934], [9.3785, 3.5989, 15.5435], [9.5029, 6.5308, 11.7605], [18.072, -1.0102, 12.6611], [7.7255, 7.3314, 14.5745], [8.9781, 9.2004, 15.6306], [12.9547, -4.6431, 11.7633], [11.3338, -1.2148, 12.7752], [11.3294, -3.6949, 14.6996], [12.9478, -2.1943, 15.6105], [12.9236, 0.9199, 11.7705], [11.1842, 4.5342, 12.7038], [11.1019, 1.9554, 14.9163], [12.9433, 3.3705, 15.5877], [12.9252, 6.5227, 11.786], [11.0854, 10.2488, 12.6617], [10.8315, 7.5945, 15.2822], [2.5984, -2.2527, 15.5993], [16.3727, -4.628, 11.7647], [14.6931, -0.8681, 12.6969], [15.0095, -3.5742, 15.2583], [16.7809, -1.8688, 15.5848], [16.3867, 0.9869, 11.7489], [14.6583, 4.5409, 12.6744], [14.7171, 1.8668, 14.9334], [16.4659, 3.4512, 15.5588], [6.0384, -4.613, 11.7879], [4.1794, -1.0405, 12.6525], [4.1961, -3.8318, 14.6565], [6.4853, -1.7915, 15.7344], [9.4808, -10.1884, 11.7613], [7.7884, -6.5224, 12.6904], [18.272, 1.9726, 14.9736], [9.8776, -7.8103, 15.4762], [11.2319, -8.3946, 10.9704], [12.9756, -8.3668, 13.2924], [4.3426, 2.77, 10.9953], [6.1125, 2.839, 13.363], [5.9483, -0.0026, 13.9389], [7.7674, -2.7969, 11.015], [9.4146, -2.8386, 13.4256], [9.6508, -5.5863, 14.161], [7.7375, 2.766, 10.9677], [9.4053, 2.8708, 13.2102], [9.8297, 0.0624, 14.0612], [7.7546, 8.3696, 10.9883], [9.5614, 8.4021, 13.2476], [9.4987, 5.6342, 14.1716], [11.2355, -2.8249, 10.9986], [13.2297, -2.775, 13.2334], [12.8629, -5.5732, 14.0886], [11.1914, 2.7607, 10.9583], [12.9057, 2.8019, 13.2099], [12.917, 0.0141, 14.1698], [11.1878, 8.3634, 10.9374], [2.4078, -2.7312, 13.2132], [12.9946, 5.4923, 14.1127], [14.6854, -2.8015, 10.9187], [16.2816, -2.7176, 13.2235], [5.9795, 5.6419, 14.1753], [14.6632, 2.7758, 10.9621], [16.453, 2.8967, 13.1897], [16.4668, 0.1543, 14.1407], [4.3035, -2.8154, 10.9866], [6.0233, -2.7798, 13.324], [6.0034, -5.5805, 14.185], [18.106, 2.7771, 10.9286], [9.4457, -8.2543, 13.1549], [19.6295, 0.0485, 14.1154], [4.3525, -0.6959, 16.0388], [2.4117, -0.0218, 14.1686]]}}}, "across [010]": {"the hops in one period of r²SCAN's route, each in some orientation and sense": [21, 16, 15, 12], "limiting hop": {"r²SCAN": 21, "PBEsol": 21, "RPBE": 21}, "form 1 isn't on this route, whose barrier from its own lowest form is, in eV": {"r²SCAN": 1.25, "RPBE": 1.0}, "each method's limiting saddle over the plain Pd adatom on (001), eV": {"PBEsol": 1.21, "RPBE": 0.94}, "limiting saddle, in r²SCAN": {"moving atoms": [{"element": "Pd", "off the straight line": 1.74, "neighbours": {"Si": "1 at 2.36, 1 at 2.42, 1 at 2.49", "Pd": "1 at 2.66"}, "Bader charge": -0.44}, {"element": "Si", "off the straight line": 0.53, "neighbours": {"Si": "1 at 2.37, 1 at 2.50, 1 at 2.67", "Pd": "1 at 2.45, 1 at 2.63, 1 at 2.86, 1 at 3.02"}, "Bader charge": 0.13}, {"element": "Si", "off the straight line": 0.02, "neighbours": {"Si": "1 at 2.36, 1 at 2.38", "Pd": "1 at 2.41, 1 at 2.43"}, "Bader charge": 0.24}, {"element": "Si", "off the straight line": 0.4, "neighbours": {"Si": "1 at 2.32, 1 at 2.45, 1 at 2.90", "Pd": "1 at 2.36, 1 at 2.76"}, "Bader charge": 0.33}, {"element": "Si", "off the straight line": 0.03, "neighbours": {"Si": "1 at 2.34, 1 at 2.36, 1 at 2.58", "Pd": "1 at 2.46, 1 at 2.63"}, "Bader charge": 0.18}], "structure": {"elements, in order": "Si36Pd36Si48Pd37", "positions": [[11.2126, -6.5655, 6.5], [11.2126, -9.3571, 8.6793], [12.9377, -7.3925, 9.5653], [4.3126, 4.6009, 6.5], [4.3126, 1.8093, 8.6793], [6.0376, 3.7739, 9.5653], [7.7626, -0.9823, 6.5], [7.7626, -3.7739, 8.6793], [9.4876, -1.8093, 9.5653], [7.7626, 4.6009, 6.5], [7.7626, 1.8093, 8.6793], [9.4876, 3.7739, 9.5653], [18.1127, -0.9823, 6.5], [7.7626, 7.3925, 8.6793], [9.4876, 9.3571, 9.5653], [11.2126, -0.9823, 6.5], [11.2126, -3.7739, 8.6793], [12.9377, -1.8093, 9.5653], [11.2126, 4.6009, 6.5], [11.2126, 1.8093, 8.6793], [12.9377, 3.7739, 9.5653], [11.2126, 10.1841, 6.5], [11.2126, 7.3925, 8.6793], [2.5875, -1.8093, 9.5653], [14.6627, -0.9823, 6.5], [14.6627, -3.7739, 8.6793], [16.3877, -1.8093, 9.5653], [14.6627, 4.6009, 6.5], [14.6627, 1.8093, 8.6793], [16.3877, 3.7739, 9.5653], [4.3126, -0.9823, 6.5], [4.3126, -3.7739, 8.6793], [6.0376, -1.8093, 9.5653], [7.7626, -6.5655, 6.5], [18.1127, 1.8093, 8.6793], [9.4876, -7.3925, 9.5653], [12.9377, -8.3583, 7.2284], [2.5875, 0.0165, 7.9509], [0.8625, -0.0165, 10.2937], [6.0376, 2.8081, 7.2284], [6.0376, 0.0165, 7.9509], [4.3126, -0.0165, 10.2937], [9.4876, -2.7751, 7.2284], [9.4876, -5.5667, 7.9509], [7.7626, -5.5997, 10.2937], [9.4876, 2.8081, 7.2284], [9.4876, 0.0165, 7.9509], [7.7626, -0.0165, 10.2937], [9.4876, 8.3913, 7.2284], [9.4876, 5.5997, 7.9509], [7.7626, 5.5667, 10.2937], [12.9377, -2.7751, 7.2284], [12.9377, -5.5667, 7.9509], [11.2126, -5.5997, 10.2937], [12.9377, 2.8081, 7.2284], [12.9377, 0.0165, 7.9509], [11.2126, -0.0165, 10.2937], [2.5875, -2.7751, 7.2284], [12.9377, 5.5997, 7.9509], [11.2126, 5.5667, 10.2937], [16.3877, -2.7751, 7.2284], [6.0376, 5.5997, 7.9509], [14.6627, -5.5997, 10.2937], [16.3877, 2.8081, 7.2284], [16.3877, 0.0165, 7.9509], [14.6627, -0.0165, 10.2937], [6.0376, -2.7751, 7.2284], [6.0376, -5.5667, 7.9509], [14.6627, 5.5667, 10.2937], [9.4876, -8.3583, 7.2284], [19.8377, 0.0165, 7.9509], [18.1127, -0.0165, 10.2937], [2.6251, 0.9111, 11.7828], [11.183, -6.635, 12.5599], [11.2188, -9.4409, 14.5566], [12.4896, -7.5263, 15.5923], [6.0058, 0.9349, 11.7913], [4.3257, 4.638, 12.793], [3.767, 1.8883, 15.2911], [5.8408, 3.1332, 15.6532], [9.4855, -4.5813, 11.7791], [7.7874, -1.0055, 12.5821], [7.7592, -4.4, 14.957], [9.8525, -1.7071, 15.7005], [9.5141, 0.9568, 11.7502], [7.7367, 4.4757, 12.6052], [7.7765, 1.8946, 14.8711], [9.2709, 3.6759, 15.7706], [9.5006, 6.6221, 11.7343], [18.0864, -1.034, 12.7018], [7.9818, 7.2811, 14.942], [9.0022, 9.5797, 15.6395], [12.9437, -4.591, 11.7615], [11.2874, -0.9986, 12.7474], [11.1838, -3.6227, 15.0033], [13.5188, -3.804, 15.4489], [12.936, 0.9708, 11.7577], [11.2684, 4.6369, 12.5829], [11.2114, 1.6485, 14.8836], [11.5283, 4.1104, 15.1914], [12.9294, 6.5735, 11.7505], [11.1565, 10.2338, 12.6759], [10.6393, 7.9534, 15.8961], [2.4916, -2.1994, 15.569], [16.3833, -4.6831, 11.8482], [14.684, -1.1299, 12.7224], [15.868, -3.875, 15.7092], [16.9374, -1.7986, 15.6961], [16.3994, 0.9471, 11.7614], [14.6814, 4.454, 12.665], [14.8347, 1.8655, 14.6772], [16.3747, 3.4352, 15.5842], [6.0115, -4.6238, 11.8222], [4.372, -1.0411, 12.7884], [4.1501, -3.75, 14.7684], [7.5564, -2.0264, 15.2792], [9.4588, -10.1763, 11.7269], [7.7816, -6.413, 12.7492], [18.4832, 2.1444, 15.2858], [10.0026, -7.487, 15.5952], [11.1921, -8.4089, 10.964], [12.9958, -8.3623, 13.1968], [4.3272, 2.7875, 10.9557], [5.9705, 2.8227, 13.2483], [6.3253, -0.0125, 14.1233], [7.7411, -2.8308, 10.9962], [9.3653, -2.7156, 13.3497], [9.7693, -5.4842, 14.1713], [7.7778, 2.743, 10.9766], [9.5836, 2.7958, 13.2898], [9.4742, 0.083, 14.1022], [7.7754, 8.3524, 11.013], [9.5946, 8.4454, 13.3908], [9.4136, 5.5288, 13.896], [11.1894, -2.796, 11.0147], [12.9136, -2.7762, 13.3311], [12.766, -5.6198, 14.0465], [11.2222, 2.7613, 10.9724], [12.8782, 2.8127, 13.3495], [13.1254, 0.1411, 14.0302], [11.1784, 8.3689, 10.9633], [2.4575, -2.6963, 13.199], [13.0791, 5.5967, 14.0116], [14.6857, -2.8329, 11.0096], [16.4495, -2.838, 13.3622], [6.2481, 5.4653, 14.2319], [14.6628, 2.7545, 10.9877], [16.612, 2.8637, 13.1888], [16.2892, -0.0148, 14.067], [4.3272, -2.8025, 11.0023], [6.0359, -2.8037, 13.411], [5.7942, -5.5837, 14.2158], [18.1244, 2.7886, 10.91], [9.3653, -8.2665, 13.2198], [19.7034, 0.2142, 14.1153], [-0.9846, -5.11, 16.4999], [2.5955, -0.0248, 14.1907]]}}}}, "in a cell of 78 sites, which isn't used": {"effective formation energy, eV": {"PBEsol": -0.6, "RPBE": -0.83}, "migration barrier, eV": {"along [010]": {"PBEsol": 1.2, "RPBE": 0.96}, "across [010]": {"PBEsol": 1.2, "RPBE": 0.96}}}, "in a cell of 104 sites, which isn't used": {"effective formation energy, eV": {"PBEsol": -1.05, "RPBE": -1.25}, "migration barrier, eV": {"along [010]": {"PBEsol": 1.24, "RPBE": 1.02}}}, "for reference, copper's adatom on (111), calculated alike": {"migration barrier, eV": {"r²SCAN": 0.05, "PBEsol": 0.05, "RPBE": 0.05}, "activation energy, with its formation, eV": {"r²SCAN": 0.94, "PBEsol": 0.99, "RPBE": 0.75}}, "doubts": ["No wider cell was run, for its cost.", "In r²SCAN the Pd vacancy on (001) forms for under 0.15 eV, so in equilibrium this face wouldn't stay as it was cut.", "In r²SCAN the Si vacancy on (001) forms for under 0.15 eV, so in equilibrium this face wouldn't stay as it was cut.", "Some of these results are doubtful; see the notes after them."], "notes_on_the_results": {"doubts": ["The potential's search left paths untried or unsettled that might be lower.", "On the potential it also had a lower form that was too wide, deep or tangled to be followed.", "Its lowest form, or one on its route, disturbs atoms half a cell apart, and so feels its own image. A larger cell could change its energies by more than in our tests. ", "That may come from the cell, or from a form or route that one search missed.", "In r²SCAN the Pd adatom on (001) forms for under 0.15 eV, so in equilibrium this face wouldn't stay as it was cut.", "In r²SCAN the Si adatom on (001) forms for under 0.15 eV, so in equilibrium this face wouldn't stay as it was cut."]}, "run_times": ["r²SCAN relaxation of the crystal, and its stresses in each functional, in the DFT code (8 atoms): 150 s on 16 vCPUs (AMD EPYC).", "r²SCAN relaxation of the clean face in the DFT code (13 atoms): 15 s on 16 vCPUs (Intel Xeon).", "r²SCAN relaxation, 8 runs (78 to 79 atoms): 28 to 391 s each on 16 vCPUs (AMD EPYC, Intel Xeon).", "r²SCAN single point, with a search for lower electronic states, in the DFT code, 32 runs (78 to 157 atoms): 20 to 41 s each on one H100.", "PBEsol single point, with a search for lower electronic states, in the DFT code, 46 runs (78 to 157 atoms): 77 to 728 s each on 16 vCPUs (AMD EPYC, AMD EPYC 9755, Intel Xeon, Intel Xeon 6975P-C, Intel Xeon Platinum 8259CL, Intel Xeon Platinum 8488C).", "RPBE single point, with a search for lower electronic states, in the DFT code, 46 runs (78 to 157 atoms): 104 to 740 s each on 16 vCPUs (AMD EPYC, AMD EPYC 9755, Intel Xeon, Intel Xeon 6975P-C, Intel Xeon Platinum 8259CL, Intel Xeon Platinum 8488C).", "r²SCAN vibrations in the DFT code (78 atoms): 2,143 s on 16 vCPUs (Intel Xeon).", "search for forms and paths on a learned potential, 3 runs (79 to 157 atoms): 5,642 to 19,651 s each on 16 vCPUs (AMD EPYC, Intel Xeon).", "r²SCAN single points on proposed structures in the DFT code, 19 runs (79 to 157 atoms): 163 to 1,734 s each on 16 vCPUs (AMD EPYC, Intel Xeon).", "r²SCAN climbing-image elastic band in the DFT code, 6 runs (79 to 157 atoms): 1,246 to 18,100 s each on 16 vCPUs (Intel Xeon).", "r²SCAN relaxation, 46 runs (79 to 157 atoms): 10 to 41 s each on one H100.", "r²SCAN climbing-image elastic band in the DFT code, 53 runs (79 to 157 atoms): 24 to 227 s each on one H100.", "r²SCAN single point, with a search for lower electronic states, in the DFT code, 45 runs (79 to 157 atoms): 211 to 1,339 s each on 16 vCPUs (AMD EPYC, AMD EPYC 9755, Intel Xeon, Intel Xeon 6975P-C, Intel Xeon Platinum 8488C).", "r²SCAN vibrations, for some of the atoms, in the DFT code, 32 runs (79 to 157 atoms): 95 to 246 s each on one H100.", "PBEsol single point, with a search for lower electronic states, in the DFT code, 31 runs (104 to 157 atoms): 16 to 30 s each on one H100.", "RPBE single point, with a search for lower electronic states, in the DFT code, 31 runs (104 to 157 atoms): 16 to 30 s each on one H100.", "r²SCAN vibrations in the DFT code, 2 runs (104 to 156 atoms): 44 to 80 s each on one H100.", "r²SCAN single points on proposed structures in the DFT code, 12 runs (105 to 157 atoms): 11 to 27 s each on one H100.", "r²SCAN vibrations, for some of the atoms, in the DFT code, 5 runs (157 atoms): 8,484 to 11,609 s each on 16 vCPUs (Intel Xeon, Intel Xeon 6975P-C).", "search for forms and paths on a learned potential (157 atoms): 7,209 s on 32 vCPUs (AMD EPYC)."]}